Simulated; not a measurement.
{"formula": "Cd4As2I3", "space_group": "Pa-3", "property": "relaxed structure and ground state", "method": {"name": "revPBE+D3", "program": "dft", "in_general": "The crystal is relaxed with density functional theory in a plane-wave PAW code, using revPBE+D3, with spin. That is revPBE, a GGA functional, with the D3(BJ) correction for dispersion forces. DFT starts from a learned potential's guess (PET-MAD or PET-OMat) where that lies near the starting structure, and from the starting structure too where the guess goes far. A few collinear magnetic orders are tried wherever a moment survives, and the relaxation keeps the starting symmetry unless such an order lowers it. All this is at 0 K, for perfectly ordered crystals, without zero-point energy, spin–orbit coupling or a Hubbard U.", "caveats": ["Spin–orbit coupling, which is left out, may narrow this gap. In our tests on 207 iodides, pooled over methods from PBE and r²SCAN to hybrids and G₀W₀, it took 0.2 eV off the gap in the median, and up to 0.5."]}, "values": {"volume_Å3_per_atom": 29.88, "density_g_per_cm3": 6.05, "formation_energy_eV_per_atom": -0.287, "band_gap_eV": 1.52, "least_direct_gap_eV": 1.58, "magnetic_order": "none"}, "structure": {"cell": {"a": 12.91}, "sites": [["Cd", "8c", 0.2104, 0.2104, 0.2104], ["Cd", "24d", 0.0029, 0.2435, 0.5257], ["As", "8c", 0.0934, 0.0934, 0.0934], ["As", "8c", 0.446, 0.446, 0.446], ["I", "24d", 0.0637, 0.7485, 0.6927]], "relaxed_in": "revPBE+D3", "starting_structure": "a measured one from the Crystallography Open Database", "before_relaxation": {"space_group": "Pa-3", "cell": {"a": 12.993}, "sites": [["Cd", "8c", 0.2176, 0.2176, 0.2176], ["Cd", "24d", 0.0048, 0.2417, 0.5341], ["As", "8c", 0.1033, 0.1033, 0.1033], ["As", "8c", 0.4467, 0.4467, 0.4467], ["I", "24d", 0.0631, 0.7433, 0.6862]]}}, "measured": ["Measured at an unlisted temperature: a = 12.993 Å (Gallay et al., Acta Crystallographica B, 1975; COD 1001624). The relaxed volume is 1.9% smaller. In the measured cell, the relaxed fractional coordinates put every atom within 0.23 Å of its measured place."], "notes_on_the_results": {"notes": ["Relaxed Cd₄As₂I₃: space group Pa-3, 72 atoms in the primitive cell, 29.88 Å³ per atom, 6.05 g/cm³", "Neighbours: Cd1 has 1 As at 2.62 Å and 3 I at 2.97 Å [CdAsI₃, with angles of 85 and 129°]. Cd2 has 2 As at 2.56 and 2.58 Å (149° apart) and 3 I (1 at 2.95, 1 at 3.38 and 1 at 3.47 Å) [1 more I at 3.74 Å]. As1 has 4 Cd (3 at 2.56 and 1 at 2.62 Å). As2 has 1 As at 2.41 Å and 3 Cd at 2.58 Å. I has 4 Cd (2 at 2.95 to 2.97 and 2 at 3.38 to 3.47 Å, the nearest two 111° apart). The shortest Cd–Cd distance is 3.64 Å.", "Formation energy: −0.287 eV per atom, from hcp Cd (space group P6_3/mmc), grey As (space group R-3m) and solid I₂ (space group Cmce).", "Magnetism: no moments survive from a start with parallel spins.", "Band gap (revPBE+D3): 1.52 eV, indirect, from a point near k = (0.33, 0, 0) to Γ. At their nearest, the two edges' k-points lie 0.16 Å⁻¹ apart. The least direct gap is 1.58 eV, at Γ. Spin–orbit coupling, which is left out, may narrow this gap. In our tests on 207 iodides, pooled over methods from PBE and r²SCAN to hybrids and G₀W₀, it took 0.2 eV off the gap in the median, and up to 0.5. Here k is in the reciprocal axes of the conventional cell."]}, "run_times": {"this_calculation": ["The learned potential PET-MAD, first guess at the structure, which DFT may not use (72 atoms): 12 s on 4 vCPUs (Intel Xeon).", "revPBE+D3 single point, 2 runs (72 atoms): 24 s (4 k-points, spin-polarised) and 67 s (3×3×3 k-mesh) on 16 vCPUs (AMD EPYC).", "revPBE+D3 relaxation (72 atoms, 4 k-points, 8 steps): 42 s on 16 vCPUs (AMD EPYC).", "revPBE+D3 single point with band energies, 3 runs (72 atoms, 4 k-points): from 27 s (bands at 7 k-points) to 49 s (bands at 17 k-points) on 16 vCPUs (AMD EPYC), summing to 1.8 min.", "s-dftd3, D3 dispersion energies at several volumes (72 atoms): 1 s on 4 vCPUs (Intel Xeon).", "Together these used 65 vCPU-minutes."]}}